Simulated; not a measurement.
{"formula": "MnPt6Ag", "space_group": "P4/mmm", "property": "electric field gradients and quadrupole couplings", "method": {"name": "r²SCAN", "program": "our DFT code", "known_error": "In our tests on 74 crystals, none a known magnet or with a U, 83 quadrupole couplings lay typically 10% from the measured ones, but small ones can be far off, and in four salts with nearly degenerate d orbitals Fe's Mössbauer splittings were mostly 1.6 to 3 times too large."}, "notes": ["The gradients are for atoms at rest. Vzz is the tensor's principal value of largest size. A coupling is the size of eQVzz/h, for the isotope's tabulated quadrupole moment Q (Stone, IAEA, INDC(NDS)-0833, 2021). A site's number counts its element's sites in the structure's order. The gradients are calculated with harder PAW data than usual, which can change the gradients at elements other than Pt by about a tenth.", "Spin–orbit coupling is left out, which can move the gradients at and beside Pt. In our tests it moved some heavy elements' by next to nothing, and Bi's in Bi₂Se₃ by over half.", "The gradients are those of the magnetic state, whose order, uneven filling of the orbitals or slight distortion can give a site a gradient or an asymmetry that the structure's symmetry forbids. Where it makes a site's atoms differ, the largest is given. An NQR line leaves out the hyperfine field of that order, which would split it.", "The remaining notes are on the crystal's structure and ground state.", "r²SCAN can give a metal moments that are too large, or that the real one lacks, and can choose the wrong order."], "caution": "Some of these results are doubtful; see the notes after them.", "structure": {"cell": {"a": 3.937, "c": 7.891}, "sites": [["Mn", "1a", 0, 0, 0], ["Pt", "1c", 0.5, 0.5, 0], ["Pt", "1d", 0.5, 0.5, 0.5], ["Pt", "4i", 0, 0.5, 0.2431], ["Ag", "1b", 0, 0, 0.5]], "relaxed_in": "r²SCAN", "starting_structure": "a calculated one from the Alexandria database"}, "values": {"sites": {"Mn": {"Vzz_1e21_V_per_m2": -0.65, "asymmetry": 0.0, "isotope": "55Mn", "quadrupole_coupling_size_MHz": 5.18, "highest_NQR_line_MHz": 1.55}, "Ag": {"Vzz_1e21_V_per_m2": 1.11, "asymmetry": 0.0}}}, "ground_state": {"method": "r²SCAN", "program": "our DFT code", "energy_above_hull_meV_per_atom": 27, "magnetic_order": "antiferromagnetic"}, "notes_on_the_results": {"notes": ["At Pt2, a coarser mesh of k-points changes the gradient by 13%.", "By Löwdin's projections, Pt1's d orbitals hold 8.99 electrons, and dxy + dx²−y² − (dxz + dyz)/2 − dz² is +0.09, with z along the axis of Vzz; Pt2's d orbitals hold 9.06 electrons, and dxy + dx²−y² − (dxz + dyz)/2 − dz² is +0.11, with z along the axis of Vzz; Pt3's d orbitals hold 9.02 electrons, and dxy + dx²−y² − (dxz + dyz)/2 − dz² is +0.10, with z along the axis of Vzz. These counts move charge from anions to cations, so they compare only between sites with like neighbours, and to about 0.03 electron. A positive imbalance makes Vzz more positive, but uneven p orbitals, which aren't counted, often outweigh it.", "The gradient at Pt1, Pt2 and Pt3 is what is left of large parts that cancel. In our repeats of gradients over 0.3 × 10²¹ V/m² that passed our other checks, our DFT code's and VASP's sizes differed by over a quarter at 3 of 36 sites of Pd and 12 of 55 of Pt.", "At Mn and Ag, a coarser mesh of k-points may change the gradient by up to a quarter, or by 0.04 × 10²¹ V/m² where it is small."]}, "run_times": {"this_property": ["Our DFT code, r²SCAN single point with electric field gradients, 2 runs (16 atoms, spin-polarised, 800 eV cutoff): 48 s (392 k-points) and 78 s (768 k-points) on 16 vCPUs (AMD EPYC).", "Our DFT code, r²SCAN single point (16 atoms, 392 k-points, spin-polarised): 38 s on 16 vCPUs (AMD EPYC).", "Together these used 44 vCPU-minutes."]}}